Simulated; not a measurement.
{"formula": "Ag4TeSe5", "space_group": "I4/m", "property": "orbital make-up of the electronic states", "method": {"name": "r²SCAN, with Löwdin's projections of the states", "program": "our DFT code", "known_error": "In our tests on 61 crystals, our DFT code and VASP agreed within 0.05 eV on a centre and 1 point on a share nine times in ten, but another choice of orbitals often changes a share by 10 to 60% of itself, and typically moves a centre by 0.1 eV, or by 0.3 for an early metal's d and 0.7 for a metal's p."}, "notes": ["Our DFT code projects the states on free atoms' orbitals, made orthogonal by Löwdin's method, and our own script averages over energy, so counts and shares are approximate.", "A shell's centre is the mean energy of the middle 80% of its filled states, over all its element's atoms, and its marks are the means around their 10% and 90% points. Its count includes its share of the bonds, so a formally empty shell has one too.", "Energies are from the Fermi level, and states are counted down to −12 eV, or −17 for Te 5s, Te 5p and Se 4p. A shell may have gaps between its marks, so its centre is a mean and needn't be a level. Weight in a distant band can pull a mark far out, and the centre too.", "Densities of states are of both spins, and are converged to about 5%, except beside narrow peaks and in dips. Those at the Fermi level are averaged over about 0.1 eV, so beside a steep edge they take in its tail.", "The rest of the states lies in shells that aren't named, such as most elements' outer s, or in no orbital, as between the atoms. Most metals' empty p shells aren't projected on, so their neighbours' counts and shares take in part of that weight.", "These states are calculated without spin–orbit coupling, which would split Se 4p and Te 5p."], "structure": {"cell": {"a": 8.873, "c": 5.557}, "sites": [["Ag", "8h", 0.2032, 0.3952, 0], ["Te", "2a", 0, 0, 0], ["Se", "2b", 0, 0, 0.5], ["Se", "8h", 0.0897, 0.699, 0]], "relaxed_in": "r²SCAN", "starting_structure": "a calculated one from the Alexandria database"}, "values": {"filled_shells": {"Ag 4d": {"electrons_per_atom": 9.7, "centre_eV": -3.92, "lower_mark_eV": -5.0, "upper_mark_eV": -2.5}, "Te 5s": {"electrons_per_atom": 1.9, "centre_eV": -11.86, "lower_mark_eV": -14.9, "upper_mark_eV": -5.0}, "Te 5p": {"electrons_per_atom": 3.4, "centre_eV": null, "lower_mark_eV": null, "upper_mark_eV": -1.4}, "Se 4p": {"electrons_per_atom": 4.6, "centre_eV": -3.03, "lower_mark_eV": -5.6, "upper_mark_eV": -0.6}}, "states_at_the_fermi_level_per_eV_per_atom": 0.45, "mean_states_per_eV_per_atom_in_ranges_from_the_fermi_level": {"−1.5 to 0 eV": 0.59, "−0.3 to 0 eV": 0.53, "0 to 0.3 eV": 0.43, "0 to 1.5 eV": 0.21}, "shares_at_the_fermi_level_percent": {"Se 4p": 70, "Ag 4d": 19, "Te 5p": 4, "Te 5s": 2, "the rest": 5}, "states_at_the_fermi_level_per_eV_per_atom_of_its_element": {"Ag 4d": 0.22, "Te 5s": 0.081, "Te 5p": 0.18, "Se 4p": 0.63}}, "ground_state": {"method": "r²SCAN", "program": "our DFT code", "energy_above_hull_meV_per_atom": 17, "magnetic_order": "none"}, "notes_on_the_results": {"notes": ["Part of Te 5p lies far down, among the s bands, which pull its lower mark down to −10.6 eV, and can pull its centre too, which comes out at −4.68 eV, so neither is given as a value.", "Within 1.5 eV of the Fermi level the density of states, per eV and atom and averaged over about 0.1 eV, is highest (0.69) at −1.25 eV. Within 1.5 eV of the Fermi level it is lowest (0.038) at +1.05 eV."]}, "run_times": {"this_property": ["Our DFT code, r²SCAN single point with density of states (10 atoms, 8×8×8 k-mesh, 14×14×14 k-mesh for the density of states): 27 s on 16 vCPUs (AMD EPYC)."]}}